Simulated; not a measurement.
{"series": "Substitutional Te at the 90° Shockley partial (single period) in diamond-cubic elements", "what_changes": "the host", "about": "These values are gathered from the members' own records, and the series may have further members that aren't given here. A pair of members is compared in the methods that have both. The methods disagree on it if two put it in opposite orders, each by more than any stated margin, and it's otherwise too close to tell if one is within that margin. Signs are counted likewise. A percentage is null where the mean size is within the margin. Agreement between methods doesn't show that they're right.", "quantities": [{"quantity": "the binding energy at the best place found, with the Fermi level at mid-gap unless a note says otherwise, in eV (positive for attraction)", "methods_and_checks": ["Plane-wave PAW DFT, on periodic arrays of dislocations 1 to 4 nm apart. r²SCAN relaxed the structures, and the other methods are single points. This kind of calculation missed its small check against measurements. In Si, r²SCAN binds neutral O 44% and neutral B 90% more strongly than measured, and neutral Au 53% more weakly, though measurements average over sites. A weaker check of sites, mostly against images of nitride alloys, passed with 9 of 10: in eight cases in GaN, AlN and diamond (four from one experiment) r²SCAN puts the solute on the observed side of the core, as its size alone would, and in GaN it picks the dislocation that gathers more Al, but not the one that gathers more Mg. Binding energies in other hosts, and the charge levels, are unchecked."], "members": [{"member": "Si", "note": "Its charge is 0 at the core and +2 in the perfect crystal. Its record lists doubts.", "r²SCAN": 1.17, "HSE06": 0.99, "dielectric-dependent r²SCAN hybrid": 1.1}, {"member": "Ge", "note": "Its charge is 0 at the core and +2 in the perfect crystal. Its record lists doubts.", "r²SCAN": 1.44, "HSE06": 1.44, "dielectric-dependent r²SCAN hybrid": 1.44}], "agreement": {"margin": 0.03, "all methods": {"on_each_member's_sign": {"agree": 2, "disagree": 0}, "on_each_pair's_order": {"agree": 1, "disagree": 0}}, "HSE06 against r²SCAN": {"on_each_member's_sign": {"agree": 2, "disagree": 0}, "on_each_pair's_order": {"agree": 1, "disagree": 0}, "mean_difference": -0.09, "mean_absolute_difference_as_percent_of_the_mean_size": 6.9, "mean_absolute_difference_in_changes_between_members_as_percent_of_their_mean_size": 66.7}, "dielectric-dependent r²SCAN hybrid against r²SCAN": {"on_each_member's_sign": {"agree": 2, "disagree": 0}, "on_each_pair's_order": {"agree": 1, "disagree": 0}, "mean_difference": -0.035, "mean_absolute_difference_as_percent_of_the_mean_size": 2.7, "mean_absolute_difference_in_changes_between_members_as_percent_of_their_mean_size": 25.9}}}]}